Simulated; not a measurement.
{"formula": "Ba8BiP4", "space_group": "F-43m", "property": "a calculation that gave no result", "of": {"calculation": "magnetocrystalline anisotropy", "settings": {"functional": "r2SCAN", "self-consistent": false}}, "method": {"name": "magnetocrystalline anisotropy, for the crystal as relaxed in r²SCAN+rVV10", "program": "dft"}, "notes": ["The remaining notes are on the crystal's structure and ground state.", "The ground state's two gaps alone don't show whether spin–orbit coupling has inverted the bands.", "Without spin–orbit coupling, the gap in r²SCAN+rVV10 of a compound of Pb, Bi or Po can be far wider than the real one, as it is in PbTe and Bi₂Te₃.", "r²SCAN+rVV10 can choose the wrong magnetic order, or give one to a crystal that really has none."], "caution": "The crystal's structure or ground state is in some doubt; see the notes after the results.", "structure": {"cell": {"a": 13.562}, "sites": [["Ba", "16e", 0.1424, 0.1424, 0.1424], ["Ba", "16e", 0.6116, 0.6116, 0.6116], ["Bi", "4a", 0, 0, 0], ["P", "16e", 0.3784, 0.3784, 0.3784]], "relaxed_in": "r²SCAN+rVV10", "starting_structure": "a calculated one from the Alexandria database"}, "ground_state": {"method": "r²SCAN+rVV10", "program": "dft", "energy_above_hull_meV_per_atom": 135, "magnetic_order": "ferromagnetic", "kind_of_order_is_decided_in_this_method": false}, "notes_on_the_results": {"notes": ["No orbital moments are given, since in r²SCAN the moments shrink to 0.04 μB or less, from 0.04 in the ground state. By its cubic symmetry the crystal has no anisotropy of second order.", "The remaining notes are on the crystal's structure and ground state.", "The magnetic order is undecided, since a rougher run with opposed spins, which are slight within the atomic spheres, ended near or below parallel spins and wasn't followed up."]}, "run_times": {"this_calculation": ["r²SCAN single point with force-theorem magnetic anisotropy, stopped by an error (13 atoms, 3×3×3 k-mesh, spin-polarised): 87 s on 16 vCPUs (Intel Xeon).", "r²SCAN single point (13 atoms, 3×3×3 k-mesh, spin-polarised): 24 s on 4 vCPUs (Intel Xeon).", "Together these used 25 vCPU-minutes."]}}